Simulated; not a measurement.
{"formula": "Ta0.5Ti0.5B2", "space_group": "P6/mmm", "property": "random alloy", "of": {"alloy": "Ta1-xTixB2", "x": 0.5}, "method": {"name": "r²SCAN on a special quasirandom cell of 60 atoms, at 0 K and without the entropy of mixing", "program": "The DFT code, and icet 4.0 for the arrangement", "known_error": "We have no test on such alloys, and in our tests on eight alloys of two metals, the mixing energy missed the measured or fitted one by 17 meV per atom on average, and by 48 in Cu–Au."}, "notes": ["The distances are means over each shared site's 12 nearest atoms."], "caution": "Some of these results are doubtful; see the notes after them.", "values": {"mixing_energy_meV_per_atom": -36.3, "interaction_parameter_eV_per_shared_site": -0.436, "formation_energy_eV_per_atom": -0.934, "net_spin_moment_μB_per_atom": 0.0, "density_g_per_cm3": 8.54, "volume_Å3_per_atom": 8.81, "volume_above_vegards_law_percent": 0.0, "mean_nearest_neighbour_distances_Å": {"Ta–B": 2.41, "Ti–B": 2.39}}, "structure": {"cell": {"a": 3.062, "c": 3.256}, "sites": [[{"Ta": 0.5, "Ti": 0.5}, "1a", 0, 0, 0], ["B", "2d", "1/3", "2/3", 0.5]], "relaxed_in": "r²SCAN", "starting_structure": "one between the relaxed TaB2 and TiB2, both begun in the structure of TaB2, which is a measured one from the Crystallography Open Database"}, "ground_state": {"method": "r²SCAN", "program": "dft", "energy_above_hull_meV_per_atom": 8}, "notes_on_the_results": {"notes": ["Among measured and predicted phases the hull is of Ti2TaB6 (P6/mmm), Ta5B12 (R-3m) and Ta3B4 (Immm), and lies 44 meV per atom below the end members in this structure, from which the mixing energy is taken.", "The mixing energy takes the end members on the cell's own k-points, and would be −36.4 meV per atom with them on their usual meshes. In our tests on small cells of metals, the k-points left errors of up to 4 meV per atom in the mixing energy.", "Neither end member was found to have moments, and the cell was started with parallel spins on Ta. Another cell, which was started without spin, gave a mixing energy of −36.3 meV per atom, at x = 0.5. No other start was tried, so a lower state may exist.", "The cell ended with next to no moment.", "The structure is the supercell's average, in TaB2's symmetry, and the atoms lie up to 0.05 Å from its sites. A learned potential took the relaxation's first steps, and DFT finished it.", "The formation energy is relative to bcc Ta, ω-Ti (lower in r²SCAN than its usual form) and α-rhombohedral B.", "Another structure of this formula, one from Alexandria in space group Immm, lies 4 meV per atom below the crystal, which counts as a tie, and has nearly the same volume."]}, "run_times": {"this_property": ["r²SCAN single point, 10 runs (3 atoms): from 3 s (448 k-points, spin-polarised) to 25 s (3,600 k-points) on 4 vCPUs, summing to 88 s.", "r²SCAN single point, 2 runs (60 atoms, 180 k-points): 2.1 to 2.2 min each on 16 vCPUs (AMD EPYC).", "r²SCAN relaxation, 3 runs (3 atoms): from 4 s (1,584 k-points, 5 steps) to 16 s (10,164 k-points, 7 steps) on 4 vCPUs, summing to 28 s.", "r²SCAN relaxation (3 atoms, 8,820 k-points, 6 steps): 3 s on one H100 GPU.", "r²SCAN relaxation, 3 runs (60 atoms, 100 k-points, 4 steps): from 2.5 min to 4.7 min (spin-polarised) on 16 vCPUs (AMD EPYC), summing to 12 min.", "r²SCAN single point with band energies, 2 runs (3 atoms, 2,028 k-points): 5 s (bands at 540 k-points) and 10 s (bands at 580 k-points) on 4 vCPUs.", "r²SCAN single point with density of states (3 atoms, 6,137 k-points): 4 s on 4 vCPUs (AMD EPYC 9R05).", "r²SCAN+SOC single point with density of states (3 atoms, 6,137 k-points): 3 s on one H100 GPU.", "The learned potential PET-MAD, first guess at the structure, which DFT may not use (3 atoms): 9 s on 4 vCPUs (Intel Xeon).", "The learned potential PET-OMat, relaxations of the shaken end members, with the choice of their supercell (60 atoms): 14 s on 4 vCPUs (Intel Xeon).", "icet and the learned potential PET-OMat, search for a special quasirandom structure, and its relaxation to start DFT from (60 atoms): 15 s on 4 vCPUs (Intel Xeon).", "Together these used 4.5 vCPU-hours and 6 s of an H100.", "Of these, the runs added for a random alloy's supercell (methods run: r²SCAN, a learned potential) used 4.5 vCPU-hours and 3 s of an H100.", "A calculation may also rest on runs that weren't added for it.", "Its runs, timed or not, include those on its pure end members."]}}